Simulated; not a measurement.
{"formula": "BaMg2NiIn", "space_group": "P4/mmm", "property": "optical response and colour of a metal", "method": {"name": "r²SCAN", "program": "dft", "known_error": "In our tests on 21 metals, its reflectance near 633 nm missed the measured one by 4 percentage points in the median, but by 19 to 28 in copper, TiN and AuAl₂, and in an earlier test by 38 in VN."}, "notes": ["The spectrum is that of independent particles, without local fields or spin–orbit coupling. The free electrons' damping isn't calculated, but taken as 0.1 eV. The transitions between bands are smeared by 0.1 eV, and their lifetimes, which would smooth peaks and dips, are left out.", "A reflectance is a flat surface's at normal incidence, and the colour is that of its mirror reflection in daylight. They and ε are means over polarisations. The film is free-standing and has that mean ε, and the sunlight is AM1.5G. The sphere is far smaller than the wavelength, and a value for a range is a mean over photon energy.", "These are the figures of the magnetic order that is given, and can change much with that order. The plasma energy and colour can be far off if the moments are false.", "The lowest plasmon is taken as the first energy at which ε₁ rises through zero with an ε₂ under 2, or under 5 if that zero is sharp. The strongest peak of energy loss can lie far higher. Over 8 eV ε₁ often grazes zero, so the plasmon can be many eV wide, and another zero could have counted. Its energy hasn't been tested against measurement.", "The remaining notes are on the crystal's structure and ground state.", "r²SCAN can give a metal moments that are too large, or that the real one lacks, and can choose the wrong order."], "values": {"unscreened_plasma_energy_of_free_electrons_eV": 2.71, "polarisation_of_plasmon_and_onset": "none, as they are those of the mean ε", "lowest_plasmon_eV": 10.28, "interband_onset_eV": null, "reflectance_percent": {"450 nm": 54, "550 nm": 54, "633 nm": 50, "650 nm": 49}, "permittivity_at_633_nm": {"ε1": 10, "ε2": 22}, "interband_ε2": {"0.5 eV": 16, "0.75 eV": 14, "1 eV": 18, "1.25 eV": 16, "1.5 eV": 15, "2 eV": 22, "3 eV": 13, "5 eV": 4.1}, "colour_CIELAB": {"L*": 78, "a*": -2, "b*": -1, "C*": 3}, "sunlight_absorbed_by_an_opaque_piece_percent": 51, "daylight_through_a_10_nm_film_percent": 20, "width_of_hyperbolic_range_eV": 0.0, "absorption_of_a_small_sphere_in_water_um2_per_um3": {"400 to 700 nm": 14, "700 to 1350 nm": 5.4}, "mean_interband_ε2_from_800_to_2500_nm": 16}, "structure": {"cell": {"a": 5.061, "c": 4.996}, "sites": [["Ba", "1a", 0, 0, 0], ["Mg", "2e", 0, 0.5, 0.5], ["Ni", "1d", 0.5, 0.5, 0.5], ["In", "1c", 0.5, 0.5, 0]], "relaxed_in": "r²SCAN", "starting_structure": "a calculated one from the Alexandria database"}, "ground_state": {"method": "r²SCAN", "program": "dft", "energy_above_hull_meV_per_atom": 101, "magnetic_order": "ferromagnetic"}, "notes_on_the_results": {"notes": ["The mean ε₁ first rises through zero at 0.63 eV, but with an ε₂ of 18 that is too damped to count as a plasmon. The lowest zero that is sharp, or has little loss, is the plasmon at 10.28 eV.", "Up to 8 eV, the mean ε₂ of the transitions between bands has local peaks of 18 at 1.0 eV and 23 at 2.2 eV. It is already over 1 at 0.3 eV, the lowest energy that is looked at, so no onset is given. A clear window, in which it stays under 1 just above the plasmon, is looked for only where the plasmon lies under 5 eV.", "The absorption of a small sphere of it in water has no strong, clear peak between 0.5 and 5 eV, but rises to 127 μm² per μm³ by 5 eV. The sphere's plasmon needs ε₁ near −3.5 and a small ε₂.", "From 0.56 eV to 0.65 eV, ε₁ is negative for one polarisation and positive for another. But to count as hyperbolic it has to be larger in size than ε₂ in both, and no such range is 0.05 eV wide. Within that stretch it comes nearest at 0.62 eV, where ε is −2.6 + 15i across c and 3.5 + 24i along c."]}, "run_times": {"this_property": ["r²SCAN single point with independent-particle optics (5 atoms, 686 k-points, 78 bands, k·p interpolation between the k-points, spin-polarised): 2.2 min on 4 vCPUs (Intel Xeon)."]}}